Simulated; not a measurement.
{"material": "amorphous Sn₇Te₆₂S₃₁", "family": "selector and phase-change alloys", "design": {"base": "Te", "second": "Sn", "second_percent": 7, "third": "S", "third_percent": 31, "fourth": null, "fourth_percent": 0}, "nominal_atomic_percent": {"S": 31.0, "Sn": 7.0, "Te": 62.0}, "method": "A learned potential (a NEP) cooled 6 melts of about 100 atoms (starting temperature 1200 K) at 0.7 K/ps, under 0.3 GPa, and another, PET-MAD, annealed them. r²SCAN+rVV10 then relaxed each glass's atoms and volume at 0 K. The melts were cooled under a load, which was chosen to bring six trial glasses near their measured densities. So fast a quench leaves more disorder than a real glass has, and the composition may really crystallise or unmix. VASP then calculated the cells in r²SCAN+rVV10 at one k-point, without spin. A cell counts as relaxed if no force is over 0.15 eV/Å. A learned potential proposes how the ions follow a strain or a field, and directions in which it slides are pinned. That can leave one cell's modulus a fifth too high. The moduli are Voigt's averages, an upper bound. Neighbours are counted within 0.4 Å of the sum of their covalent radii but not across four-membered rings, and their means are over the atoms. The mean bond length averages each kind of bond's median. The formation energy is from the elements' crystals and molecules, whose runs had their own cutoff and k-meshes, with no correction. The electrons' responses are plain r²SCAN's. The spectrum is of independent electrons on a finer mesh, with the empty bands raised by HSE06's shift. Tauc's line is fitted where α is 100,000 to 400,000 per cm. The index is at 1550 nm, from that spectrum alone. The index leaves out the defects' absorption, below the Tauc gap or under 0.25 eV in r²SCAN. A nearly gapless cell's index can be a fifth from the others'.", "check_against_measurements": {"summary": "Against measurements on chalcogenide films and glasses, this method's mean error, and its root-mean-square error in a change, were: density 3% low and 4% (32 cases, and 1 with no value); Young's modulus 14% low and 20% (32 cases); index 7% high and 11% (18 cases); dielectric constant κ 4% high and 24% (8 cases, and 2 with no value); Tauc gap 22% low and 29% (27 cases). Over amorphous materials of all sorts, they were 1% high and 2% for 50 bond lengths, and 1% high and 13% for 53 coordination numbers. Between like materials the Tauc gap did no better than predicting no change. There were too few cases to judge dielectric constant κ. No formation energy or thermal conductivity was compared.", "properties": {"density": {"bar": "met", "least_change_taken_as_resolved": "10%"}, "Young's modulus": {"bar": "missed, with an error in a change of 20%, against a bar of 13% and 44% for predicting no change", "least_change_taken_as_resolved": "22%"}, "refractive index": {"bar": "missed, with an error in a change of 11%, against a bar of 3.5% and 22% for predicting no change", "least_change_taken_as_resolved": "13%"}, "mean bond length": {"bar": "missed, with an error in a change of 2.7% among films, against a bar of 2% and 22% for predicting no change", "least_change_taken_as_resolved": "4%"}, "mean coordination number": {"bar": "missed, with an error in a change of 13% (15% among films), against a bar of 10% and 69% for predicting no change", "least_change_taken_as_resolved": "17%"}}, "failed": {"Tauc gap, between like materials": "an error in a change of 29%, against a bar of 9% and 24% for predicting no change"}}, "remarks": ["Tauc's line is fitted to the cells' mean r²SCAN spectrum of independent electrons, raised by that much, where α is 100,000 to 400,000 cm⁻¹."], "density_g_per_cm3": {"mean": 4.957, "standard_error": 0.031, "cells": 6}, "youngs_modulus_gpa": {"mean": 18.923, "standard_error": 1.087, "cells": 6}, "refractive_index": {"mean": 4.232, "standard_error": 0.089, "cells": 4}, "tauc_gap_ev": {"mean": 0.694, "standard_error": 0.042, "cells": 4}, "mean_coordination": {"mean": 2.363, "standard_error": 0.044, "cells": 6}, "mean_bond_length_angstrom": {"mean": 2.642, "standard_error": 0.012, "cells": 6}, "formation_energy_ev_per_atom": {"mean": 0.048, "standard_error": 0.004, "cells": 6}, "reuss_lower_bound_on_youngs_modulus_gpa": 16.869, "neighbours": {"S": {"S": {"number": 0.215, "median_distance_angstrom": 2.029}, "Sn": {"number": 0.903, "median_distance_angstrom": 2.513}, "Te": {"number": 0.962, "median_distance_angstrom": 2.451}}, "Sn": {"S": {"number": 4.0, "median_distance_angstrom": 2.513}, "Te": {"number": 0.571, "median_distance_angstrom": 2.94}}, "Te": {"S": {"number": 0.481, "median_distance_angstrom": 2.451}, "Sn": {"number": 0.065, "median_distance_angstrom": 2.94}, "Te": {"number": 1.71, "median_distance_angstrom": 2.835}}}, "spectrum": {"note": "Near and below the gap it includes the defect states that so fast a quench leaves.", "photon_energy_ev": [0.2, 0.7, 1.2, 1.7, 2.2, 2.7, 3.2, 3.7], "epsilon_2": [0.0, 5.761, 6.73, 12.081, 15.122, 15.026, 13.437, 10.81]}, "notes_on_the_results": {"remarks": ["Cell 1 gave no response to a field. Its gap in r²SCAN is under 0.25 eV, which is too narrow for a finite field.", "Cell 2 gave no response to a field. The electrons didn't reach self-consistency.", "Cell 3 gave no response to a field. Its gap in r²SCAN is under 0.25 eV, which is too narrow for a finite field.", "Cell 4 gave no response to a field. Its gap in r²SCAN is under 0.25 eV, which is too narrow for a finite field.", "HSE06's highest filled and lowest empty levels at Γ, which may be a defect's, lie 0.46, 1.08, 0.42, 0.51 eV apart in the cells. It puts the six levels on each side of the gap 0.32 eV further apart, on average, than r²SCAN does.", "The cells' own indices are 4.264, 4.019, 4.493, 4.232, and those cells' mean density is 4.966 g/cm³.", "These cells' mean spectrum absorbs at the index's wavelength (α is about 50,000 cm⁻¹), so that figure is the real part."]}, "run_times": ["melt and quench on a learned NEP in LAMMPS, and an anneal on PET-MAD-S 1.6, 6 runs (100 atoms): 1,068 to 1,328 s each on 4 vCPUs (AMD EPYC).", "r²SCAN+rVV10 relaxation in VASP, 6 runs (100 atoms): 1,024 to 2,217 s each on 16 vCPUs (AMD EPYC, Intel Xeon).", "a step, with no result, 4 runs: 135 to 4,062 s each on 16 vCPUs (AMD EPYC, Intel Xeon).", "r²SCAN+rVV10 elastic constants in VASP, 6 runs (100 atoms): 1,662 to 2,381 s each on 16 vCPUs (AMD EPYC, Intel Xeon).", "HSE06 levels in VASP, 4 runs (100 atoms): 150 to 346 s each on 16 vCPUs (AMD EPYC).", "r²SCAN optical spectrum in VASP, 4 runs (100 atoms): 559 to 859 s each on 16 vCPUs (AMD EPYC, Intel Xeon)."]}